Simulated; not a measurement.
{"formula": "Cu2HfTe3", "space_group": "C2/m", "property": "doping limits", "method": {"name": "r²SCAN supercells of the charged native defects, at one k-point, corrected for their size, and set against HSE06's band edges", "program": "VASP 6.6.1, with our DFT code for the band edges and the permittivity, and pydefect 0.10.1 for the correction", "known_error": "Where two crystals' limits differed by 0.75 eV or more, the one with the lower value had reached the higher measured carrier density in 26 of 26 p-type pairs, mostly against three oxides, and 36 of 47 n-type ones, and in wide gaps the limits can be too hopeful by 0.7 eV or more."}, "notes": ["A limit is the Fermi level at which the first of these native defects costs nothing, and says nothing of whether a dopant dissolves or is shallow.", "The remaining notes are on the crystal's structure and ground state.", "The ground state's two gaps alone don't show whether spin–orbit coupling has inverted the bands.", "r²SCAN puts Cu's and Ag's filled d levels too high, so such a compound's gap is typically 0.6 to 1.1 eV too narrow, and can close."], "values": {"host_band_gap_eV": 0.55, "p_type_limit_above_valence_band_eV": -0.72, "n_type_limit_below_conduction_band_eV": 0.22, "growth_for_these_limits": "the best for each doping"}, "structure": {"cell": {"a": 20.421, "b": 4.079, "c": 7.314, "beta": 98.89}, "sites": [["Cu", "4i", 0.0487, 0, 0.1492], ["Cu", "4i", 0.2859, 0, 0.5752], ["Hf", "4i", 0.3535, 0, 0.9469], ["Te", "4i", 0.0807, 0, 0.8226], ["Te", "4i", 0.2496, 0, 0.2176], ["Te", "4i", 0.4152, 0, 0.6389]], "relaxed_in": "r²SCAN", "starting_structure": "a measured one from the Crystallography Open Database"}, "ground_state": {"method": "r²SCAN", "program": "our DFT code", "energy_above_hull_meV_per_atom": 0, "magnetic_order": "none"}, "notes_on_the_results": {"notes": ["The limits are from vacancies of Cu, Hf and Te; interstitial Cu, Hf and Te; the antisites Te on Cu, Te on Hf, Cu on Te, Hf on Te, Hf on Cu and Cu on Hf. Net charges are in brackets, with any spin. With its electrons paired, each is taken at its usual charges, or, if it has none, at growing charges of both signs, up to one that is too great for it, and beyond 4 only as far as its ions' full charges lead. Unpaired electrons are tried where one of those states has a level for them. A listed state needn't be the defect's stable one anywhere in the gap, and at a high charge may include carriers that the host traps beside it. The supercell has 48 atoms, and its images lie 11.0 Å apart. There, at one mean-value k-point, away from Γ, VASP relaxed 109 defect structures with PBEsol, and then, with r²SCAN, each defect's best at each charge that it held. A relaxation stops, often at its first step in the second functional, once it is predicted to gain under 4 meV more in the first or 8 meV in the second, and that gain is counted. One that runs out of steps may have up to 50 meV left. The size correction (after Kumagai and Oba) uses a static permittivity of 11 to 22 by axis, from our DFT code's perturbation theory with r²SCAN. That functional gives this crystal a direct gap of only 0.42 eV, so the permittivity is a rough one, from a coarse k-mesh that avoids the points of high symmetry.", "Aligned by the mean electrostatic potential, HSE06's valence-band top lies 0.30 eV below r²SCAN's, and its conduction-band bottom 0.03 eV above r²SCAN's, whose gap is 0.21 eV with the supercell's settings. These values leave out spin–orbit coupling, which narrows the ground state's gap by 0.10 eV. The chemical potentials are bounded by the crystal's competing phases, calculated in our DFT code with r²SCAN at 0 K. Any lower form of its own formula is ignored.", "p-type limit: −0.72 eV, counted from the valence-band top into the gap, and so inside the band. Only with the Fermi level there would interstitial Cu (+) cost nothing. This is in the growth that favours p-type doping most, with chemical potentials, counted from the elements at 0 K, of −0.16 eV for Cu, −2.91 eV for Hf and −0.04 eV for Te, in equilibrium with solid HfTe₂ from the Materials Project and solid HfTe₅ from the Materials Project.", "In that growth, with the Fermi level at the valence-band top, the formation energies, in the order in which the donors would pin it, are 0.72 eV for interstitial Cu (+), 3.13 eV for interstitial Hf (4+), 3.01 eV for Hf on Cu (3+), 3.05 eV for interstitial Hf (3+, spin 1/2), 2.59 eV for the Te vacancy (2+), 2.81 eV for Hf on Cu (2+, spin 1/2), 8.48 eV for Hf on Te (6+), 7.22 eV for Hf on Te (5+, spin 1/2), 6.09 eV for Hf on Te (4+), 6.18 eV for Hf on Te (3+, spin 1/2), 2.74 eV for Te on Cu (+), 2.99 eV for the Te vacancy (+, spin 1/2), 3.07 eV for Cu on Te (+), 6.37 eV for Hf on Te (2+) and 6.78 eV for Hf on Te (+, spin 1/2). Where a defect costs more at a greater charge, by these energies it never takes that charge with the Fermi level in the gap. Interstitial Cu (+) has 5 Te at 2.67 to 3.24 Å and 2 Cu at 2.83 to 2.87 Å.", "n-type limit: 0.22 eV, counted from the conduction-band bottom into the gap. With the Fermi level there, the Cu vacancy (−) costs nothing. This gap is too narrow, beside the method's error, to tell whether n-type doping is hindered. This is in the growth that favours n-type doping most, with chemical potentials, counted from the elements at 0 K, of 0.00 eV for Cu, −2.25 eV for Hf and −0.36 eV for Te, in equilibrium with elemental Cu and solid HfTe₂ from the Materials Project.", "In that growth, with the Fermi level at the conduction-band bottom, the formation energies, in the order in which the acceptors would pin it, are −0.22 eV for the Cu vacancy (−), 0.94 eV for Cu on Hf (3−), 0.71 eV for Cu on Hf (2−, spin 1/2), 1.33 eV for the Hf vacancy (3−, spin 1/2), 1.97 eV for the Hf vacancy (4−), 3.88 eV for Cu on Te (3−), 2.88 eV for Te on Hf (2−, spin 1), 3.31 eV for Cu on Te (2−, spin 1/2), 4.03 eV for the Te vacancy (2−), 8.62 eV for Hf on Te (4−), 4.31 eV for interstitial Te (2−), 2.37 eV for Te on Hf (−, spin 1/2), 7.67 eV for Hf on Te (3−, spin 1/2), 2.89 eV for Cu on Te (−), 3.31 eV for the Te vacancy (−, spin 1/2), 6.95 eV for Hf on Te (2−), 3.93 eV for interstitial Te (−, spin 1/2) and 6.36 eV for Hf on Te (−, spin 1/2). Where a defect costs more at a greater charge, by these energies it never takes that charge with the Fermi level in the gap. Around the Cu vacancy (−), its 4 nearest Te (at first 2.61 to 2.71 Å away) move about 0.05 Å inwards, its 2 nearest Cu (at first 2.65 Å away) move by under 0.05 Å on average, and its nearest Hf (at first 2.85 Å away) moves about 0.05 Å inwards.", "Te on Cu (3+), Te on Cu (2+), Te on Hf (2+), Te on Hf (+), Cu on Te (3+) and Cu on Te (2+) are left out, since each doesn't hold that charge here, and takes electrons from the valence band or from distant atoms. Te on Hf (4−) and Te on Hf (3−) are left out, since each doesn't hold that charge here, and gives electrons to the conduction band or to distant atoms. Whether a defect holds a charge was tested only in PBEsol or r²SCAN, so a state that is left out might be held with the Fermi level between r²SCAN's band edge and HSE06's. The p-type limit lies beyond r²SCAN's own band edge, so such a state could pin the Fermi level sooner. A hole or an electron in a wide orbital that is made of a band's own states is taken to move with that band's edge from r²SCAN to HSE06. The formation energies above include that change, which is 0.59 eV for Te on Cu (+), 0.59 eV for Hf on Te (6+), 0.03 eV for Hf on Te (3+, spin 1/2), 0.03 eV for Hf on Te (+, spin 1/2), 0.30 eV for Hf on Te (5+, spin 1/2), 0.07 eV for the Te vacancy (2−), 0.03 eV for the Te vacancy (−, spin 1/2), 0.07 eV for interstitial Te (2−), 0.03 eV for interstitial Te (−, spin 1/2), 0.03 eV for Te on Hf (2−, spin 1), 0.03 eV for Te on Hf (−, spin 1/2), 0.07 eV for Cu on Te (3−), 0.03 eV for Cu on Te (2−, spin 1/2), 0.07 eV for Hf on Te (2−), 0.14 eV for Hf on Te (4−), 0.07 eV for Hf on Te (−, spin 1/2) and 0.10 eV for Hf on Te (3−, spin 1/2). Far inside a band, a charge state that wasn't calculated can form first. So may one that the defect doesn't hold at the band's edge. Such a limit can therefore be too hopeful, by up to about 1 eV."]}, "run_times": {"this_property": ["Our DFT code, r²SCAN single point (12 atoms, 36 k-points): 8 s on 4 vCPUs (AMD EPYC 9R45).", "Our DFT code, HSE06 single point with band energies, 3 runs (12 atoms, 64 k-points): from 3.5 min (bands at 3 k-points) to 6.2 min (bands at 10 k-points) on 16 vCPUs (AMD EPYC), summing to 15 min.", "Our DFT code, HSE06 single point (12 atoms, 64 k-points): 3.0 min on 16 vCPUs (AMD EPYC).", "Our DFT code, r²SCAN single point with band energies (12 atoms, 80 k-points, bands at 4 k-points): 13 s on 4 vCPUs (Intel Xeon 6975P-C).", "Our DFT code, r²SCAN DFPT permittivity and Born charges with their ground state (12 atoms, 36 k-points): 3.2 min on 16 vCPUs (AMD EPYC).", "Our DFT code, r²SCAN DFPT Γ-point phonons with their ground state (12 atoms, 36 k-points): 29 min on 16 vCPUs (Intel Xeon).", "pydefect, finite-size charge corrections, 147 runs: 2 to 3 s each on 4 vCPUs, summing to 5.9 min.", "Its runs, timed or not, include those on the perfect crystal, and any on an element, but not those behind its hull of competing phases."]}}